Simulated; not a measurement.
{"reaction": "[AlH2(SH)]2 → 2 AlH2(SH)", "what": "Splitting the dimer of dihydrido(sulfanyl)aluminium, in the gas", "ligands": {"SH": "sulfanyl"}, "about": "Each species is calculated as one uncharged molecule in vacuum, in its lowest form found, whatever its form in a real solid, liquid or vapour. Molecules are chosen to fill series, and some have never been made.", "series": ["Splitting the dimer of MH2(SH), in the gas", "Splitting the dimer of Al(SH)Z2, in the gas", "Splitting the dimer of AlH2Z, in the gas"], "method": {"program": "The DFT code, in Gaussian basis sets, with all electrons and scalar relativity (X2C).", "structures": "Shapes, conformers and spins were searched with the learned potential OrbMol-v2. The lowest few of each spin were then relaxed in PBE0-D3(BJ), which also gave the harmonic vibrations. That used x2c-TZVPPall on C and H, and the energies' basis on other atoms.", "energies": "Single points on those structures, each with a search for lower electronic states, in x2c-TZVPPall (quadruple zeta from K on) with added diffuse functions, and with no counterpoise correction. Open shells are unrestricted, and so is a singlet where that lowers it. Each species has the spin that is lowest in ωB97M-V, which is the main method. ωB97M(2) is a double hybrid.", "CCSD(T)": "On restricted Hartree–Fock orbitals, in x2c-TZVPPall, plus MP2's change on going to x2c-QZVPPall with added diffuse functions. Hf to Hg instead have cc-pwCVTZ-PP and cc-pwCVQZ-PP, with core potentials. The valence is correlated, with any shells just under it, and the rest is frozen. It isn't extrapolated to a complete basis.", "thermal_terms": "An ideal gas at 1 bar, of rigid rotors with PBE0-D3(BJ)'s unscaled harmonic vibrations. The entropy of modes under about 100 cm⁻¹ is damped by Grimme's formula. Only one conformer counts, so entropies and free energies of floppy molecules are rough. All the methods share these terms, and the spin–orbit shift.", "charges_and_bond_orders": "Intrinsic charges and spin populations come from the DFT code's own form of intrinsic atomic orbitals, and bond orders are Wiberg–Mayer indices in similar orbitals.", "spin_orbit_coupling": "Only degenerate radicals' first-order lowering is counted, from their PBE0 orbitals, or for a free atom from the DFT code's built-in PBE atom."}, "check_against_measurements": "This reaction counts as unchecked, as the check had too few cases like it. On 20 measured enthalpies of splitting dimers (halides of Li, Na, K, Al, Ga, In, Sn and Fe, and Al2Me6), ωB97M-V is off by a mean of 5 kJ/mol (3.1%), and passes the marks that were set beforehand.", "check_of_the_search": "Of 139 random reactions that were searched again, with 2.5 times the effort and other random starts, 0 of 263 species and 2 of 32 saddles came out over 4 kJ/mol lower. The largest fall in a barrier was 41 kJ/mol (13%). The reaction enthalpies moved by a mean of 0.1 kJ/mol (0.04%). That leaves out 1 whose repeat hadn't ended.", "products_less_reactants": {"enthalpy_at_298_K_kJ_per_mol": {"ωB97M-V": 154.6, "PBE0-D3(BJ)": 168.0, "r²SCAN-D4": 162.8, "ωB97M(2)": 153.0, "CCSD(T)": 153.2}, "agreement": "The 5 values agree on its sign. They span 15 kJ/mol, or 10% of ωB97M-V's.", "its_parts_kJ_per_mol": {"ωB97M-V electronic energy": 162.3, "spin–orbit shift": 0.0, "PBE0-D3(BJ) zero-point energy": -10.4, "heating to 298 K": 2.7}, "PBE0-D3(BJ)_entropy_at_298_K_J_per_mol_K": 183, "ωB97M-V_Gibbs_energy_at_1_bar_kJ_per_mol": {"298 K": 100, "500 K": 63, "700 K": 27}, "D3(BJ)_dispersion's_part_of_PBE0's_value_kJ_per_mol": 14.4}, "ceilings_on_the_rate": {"method": "A rough ceiling, as no path was searched: the equilibrium constant, times the rate at which the two products would rejoin if every collision of hard spheres 5 Å across did so, and at most kT/h. A barrier to rejoining, a change of spin or the need to line up makes the real rate lower, perhaps by powers of ten. It's the forward rate alone, in the high-pressure limit, so a small molecule at a reactor's pressure can be far slower, and a surface far faster. The rates aren't checked against measurements, and an error of 10 kJ/mol changes one 8-fold at 300 °C. The methods share their entropies, whose error can be tenfold too, and isn't in the spread.", "200 °C": {"log10_of_the_rate_per_s": {"ωB97M-V": 2.0, "PBE0-D3(BJ)": 0.6, "r²SCAN-D4": 1.1, "ωB97M(2)": 2.2, "CCSD(T)": 2.2}, "spread_across_methods_in_powers_of_ten": 1.7, "in_ωB97M-V": {"set_by": "the products' parting", "ΔH_kJ_per_mol": 153, "log10_of_the_prefactor_of_exp(−ΔH/RT)_per_s": 18.9}}, "300 °C": {"log10_of_the_rate_per_s": {"ωB97M-V": 5.0, "PBE0-D3(BJ)": 3.8, "r²SCAN-D4": 4.2, "ωB97M(2)": 5.1, "CCSD(T)": 5.1}, "spread_across_methods_in_powers_of_ten": 1.4, "in_ωB97M-V": {"set_by": "the products' parting", "ΔH_kJ_per_mol": 151, "log10_of_the_prefactor_of_exp(−ΔH/RT)_per_s": 18.8}}, "400 °C": {"log10_of_the_rate_per_s": {"ωB97M-V": 7.0, "PBE0-D3(BJ)": 6.0, "r²SCAN-D4": 6.4, "ωB97M(2)": 7.1, "CCSD(T)": 7.1}, "spread_across_methods_in_powers_of_ten": 1.2, "in_ωB97M-V": {"set_by": "the products' parting", "ΔH_kJ_per_mol": 150, "log10_of_the_prefactor_of_exp(−ΔH/RT)_per_s": 18.7}}}, "species": [{"species": "[AlH2(SH)]2", "name": "dihydrido(sulfanyl)aluminium dimer", "formula": "H6Al2S2", "spin": "singlet", "starts_relaxed": {"by the learned potential": 64, "by DFT, until clearly higher": 4}, "in_PBE0-D3(BJ)": {"bonds_to_the_centre": [{"ligand": "H", "count": 4, "distances_Å": {"Al–H": 1.578}, "bond_order": 0.92, "relaxed_force_constant_N_per_m": 215, "ligand's_intrinsic_charge_e": -0.21}, {"ligand": "SH", "count": 2, "binds": "bridging", "distances_Å": {"Al–S": [2.372, 2.373]}, "sum_of_those_bonds'_orders": 1.25, "ligand's_intrinsic_charge_e": -0.15}], "angles_degrees": {"H–Al–H": [127], "H–Al–S": [106, 109], "S–Al–S": [96]}, "distance_between_the_centres_Å": 3.149, "bond_order_between_the_centres": 0.06, "centre's_charge_e": {"intrinsic": 0.58, "Bader": 2.26}, "dipole_moment_D": 1.84, "highest_filled_level_eV": -8.32, "orbital_gap_eV": 7.38, "zero_point_energy_kJ_per_mol": 128.9, "entropy_at_298_K_J_per_mol_K": 354, "strongest_harmonic_infrared_bands_[cm⁻¹,km/mol]": [[381, 62], [696, 533], [708, 554], [1923, 275], [1947, 354]], "atoms_Å": "Al 0.000 0.000 0.000; H 0.467 -1.206 0.904; H -0.803 1.282 0.455; S 1.925 0.689 -1.205; H 1.380 1.826 -1.671; Al 1.013 -0.701 -2.898; H 1.746 -2.091 -2.754; H 0.830 0.151 -4.216; S -1.103 -0.976 -1.860; H -1.617 0.178 -2.320"}}, {"species": "AlH2(SH)", "name": "dihydrido(sulfanyl)aluminium", "formula": "H3AlS", "spin": "singlet", "starts_relaxed": {"by the learned potential": 24, "by DFT, until clearly higher": 3}, "in_PBE0-D3(BJ)": {"bonds_to_the_centre": [{"ligand": "H", "count": 2, "distances_Å": {"Al–H": 1.579}, "bond_order": 0.91, "relaxed_force_constant_N_per_m": 215, "ligand's_intrinsic_charge_e": -0.23}, {"ligand": "SH", "count": 1, "distances_Å": {"Al–S": 2.181}, "bond_order": 1.12, "relaxed_force_constant_N_per_m": 222, "ligand's_intrinsic_charge_e": -0.27}], "angles_degrees": {"H–Al–H": [125], "H–Al–S": [116, 119]}, "centre's_charge_e": {"intrinsic": 0.71, "Bader": 2.23}, "dipole_moment_D": 0.95, "highest_filled_level_eV": -7.87, "orbital_gap_eV": 6.41, "zero_point_energy_kJ_per_mol": 59.3, "entropy_at_298_K_J_per_mol_K": 268, "strongest_harmonic_infrared_bands_[cm⁻¹,km/mol]": [[420, 48], [581, 162], [763, 284], [1937, 110], [1955, 203]], "atoms_Å": "Al 0.000 0.000 0.000; H -0.103 0.140 -1.569; H -1.222 0.088 0.993; S 1.955 -0.346 0.904; H 2.600 -0.340 -0.274"}}], "notes_on_the_results": {"remarks": ["The dimer is bridged by 2 SH."]}, "run_times": ["search over shapes, conformers and spins, with the learned potential OrbMol-v2, 2 runs (5 to 10 atoms): 17 to 89 s each on 4 vCPUs (AMD EPYC, Intel Xeon).", "PBE0-D3(BJ) relaxations and vibrations, in the DFT code, 2 runs (5 to 10 atoms): 48 to 173 s each on 4 vCPUs (AMD EPYC).", "single points in four functionals, with PBE0's charges and bond orders, in the DFT code, 2 runs (5 to 10 atoms): 30 to 65 s each on 4 vCPUs (AMD EPYC).", "CCSD(T) in a triple-zeta basis, and MP2 in a quadruple-zeta one, in the DFT code (10 atoms): 36 s on 8 vCPUs (AMD EPYC).", "CCSD(T) in a triple-zeta basis, and MP2 in a quadruple-zeta one, in the DFT code (5 atoms): 10 s on 4 vCPUs (AMD EPYC)."]}